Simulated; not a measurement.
{"formula": "RhIr7", "space_group": "Fm-3m", "property": "relaxed structure and formation energy", "method": {"name": "r²SCAN", "program": "dft", "known_error": "On alloys and other crystals with few anions or none in our tests, it missed measured formation enthalpies by 0.05 eV per atom and volumes by 1.5% on average. Its competing phases and elements may have used any of our builds. Put on one zero, their energies agreed within 0.13 meV per atom in nine of ten, but about one magnetic run in fifty ended in another state."}, "notes": ["A learned potential took the relaxation's first steps, and DFT finished it. No distortion of lower symmetry was looked for, except any that an order of spins or orbitals brings, so the crystal may be unstable against one.", "The values with spin–orbit coupling rest on a further run, with no atom moved. All the others leave it out.", "The hull is built from a list of measured and predicted phases of these elements, in the same method. Most of those were relaxed by a learned potential and then loosely by DFT, which in a few left the potential's cell as it was.", "In our tests the cohesive energies of 22 transition metals missed by 0.4 eV per atom on average, and a compound carries its elements' errors in proportion.", "The states at the Fermi level are averaged over about 0.1 eV.", "A label such as Ir1 counts that element's sites, in the structure's order.", "The formation energy is relative to fcc Rh and fcc Ir.", "Our list of phases has no other structure of this formula, so none was compared."], "structure": {"cell": {"a": 7.678}, "sites": [["Rh", "4a", 0, 0, 0], ["Ir", "4b", 0.5, 0.5, 0.5], ["Ir", "24d", 0, 0.25, 0.25]], "relaxed_in": "r²SCAN", "before_relaxation": {"source": "a calculated one from the Alexandria database", "space_group": "Fm-3m", "cell": {"a": 7.741}, "sites": [["Rh", "4a", 0, 0, 0], ["Ir", "4b", 0.5, 0.5, 0.5], ["Ir", "24d", 0, 0.25, 0.25]]}}, "values": {"formation_energy_eV_per_atom": -0.01, "energy_above_hull_meV_per_atom": 3, "cohesive_energy_eV_per_atom": 6.92, "band_gap_eV": 0.0, "states_at_fermi_level_per_eV_per_atom": 0.92, "unenhanced_sommerfeld_coefficient_mJ_per_K2_per_mol_of_atoms": 2.17, "density_g_per_cm3": 21.25, "volume_Å3_per_atom": 14.15, "magnetic_order": "none", "formation_energy_with_spin_orbit_eV_per_atom": -0.017, "band_gap_with_spin_orbit_eV": 0.0, "states_at_fermi_level_with_spin_orbit_per_eV_per_atom": 0.93, "dimensions_of_bonding": 3, "is_polar": false, "nearest_neighbours_Å": {"Ir–Ir": 2.71, "Rh–Ir": 2.71}, "neighbours": {"Rh": "12 Ir at 2.71 Å [cuboctahedron]", "Ir1": "12 Ir at 2.71 Å [cuboctahedron]", "Ir2": "2 Rh at 2.71 Å and 10 Ir at 2.71 Å [cuboctahedron]"}, "lowest_mixture_of_other_formulas": [{"formula": "RhIr8", "space_group": "I4/mmm", "share_of_atoms": 0.938, "formation_energy_eV_per_atom": -0.012, "structure_is_from": "Alexandria"}, {"formula": "RhIr2", "space_group": "Immm", "share_of_atoms": 0.062, "formation_energy_eV_per_atom": -0.027, "structure_is_from": "Alexandria"}], "energy_above_that_mixture_meV_per_atom": 3}, "notes_on_the_results": {"notes": ["The relaxed crystal is itself among the listed phases, one from Alexandria.", "No lower state came from starting with parallel or opposed spins."]}, "run_times": {"relaxation_and_ground_state": ["The learned potential PET-MAD, first guess at the structure, which DFT may not use (8 atoms): 15 s on 4 vCPUs (AMD EPYC).", "r²SCAN single point, 17 runs (8 atoms): from 6 s (7×7×7 k-mesh, light settings) to 12 s (7×7×7 k-mesh, spin-polarised, light settings) on 4 vCPUs (AMD EPYC), summing to 2.4 min.", "r²SCAN single point (16 atoms, 216 k-points, spin-polarised, light settings): 23 s on 16 vCPUs (AMD EPYC).", "r²SCAN relaxation (8 atoms, 7×7×7 k-mesh, 5 steps): 8 s on 4 vCPUs (AMD EPYC).", "r²SCAN single point with band energies (8 atoms, 7×7×7 k-mesh, bands at 72 k-points): 10 s on 4 vCPUs (AMD EPYC).", "r²SCAN single point with density of states (8 atoms, 6×6×6 k-mesh, 12×12×12 k-mesh for the density of states): 11 s on 4 vCPUs (AMD EPYC).", "r²SCAN+SOC single point with density of states (8 atoms, 6×6×6 k-mesh, 12×12×12 k-mesh for the density of states): 14 s on 16 vCPUs (AMD EPYC).", "Together these used 22 vCPU-minutes."]}}